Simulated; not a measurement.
{"formula": "GaPO2S2", "space_group": "C2", "property": "Pockels effect", "method": {"name": "r²SCAN perturbation theory for χ⁽²⁾, the Raman tensors, the Born charges and the vibrations at Γ, in a clamped cell at 0 K and at low optical frequency", "program": "The DFT code, with our own scripts for combining those by Veithen, Gonze and Ghosez's formula", "known_error": "In our tests on ten bulk crystals with gaps over 1.5 eV in r²SCAN, a main entry was typically 16% from the measured one and 0.6 to 1.3 times it, but three or four times off against films of AlN and GaN, and other entries were rougher."}, "notes": ["r is in Voigt's notation, with x along a, y along b and z normal to both. Symmetry gives the entries that aren't listed, and all change sign in the inverted crystal.", "Each largest value is over all polarisations of the light and directions of the field. The field's sense, which isn't given, is the one that makes r positive, and its parts' signs follow that.", "A field E changes the refractive index n by −n³rE/2.", "The electrons' and the ions' parts are given for the six largest entries only.", "The remaining notes are on the crystal's structure and ground state.", "The gap in r²SCAN is typically 20 to 30% too narrow, by our tests."], "structure": {"cell": {"a": 7.231, "b": 8.285, "c": 4.821, "beta": 128.29}, "sites": [["Ga", "2a", 0, 0, 0], ["P", "2b", 0, 0.2369, 0.5], ["O", "4c", 0.1255, 0.1356, 0.8394], ["S", "4c", 0.2332, 0.3713, 0.49]], "relaxed_in": "r²SCAN", "starting_structure": "a calculated one from the Open Quantum Materials Database"}, "values": {"largest_r_pm_per_V": 3.39, "largest_n3r_pm_per_V": 22.8, "largest_n3r_over_the_permittivity_along_the_field_pm_per_V": 3.44, "of_the_largest_r": {"light_polarised": "at θ = 68° from z and φ = 131° from x", "field": "at θ = 82° from z and φ = −15° from x", "electrons_part_pm_per_V": 1.64, "ions_part_pm_per_V": 1.75, "clamped_permittivity_along_the_field": 6.97, "vibrations_that_give_most": [{"frequency_cm-1": 72, "part_pm_per_V": 2.02, "kinetic_energy": "84% on S"}]}, "of_the_largest_n3r_over_the_permittivity": {"light_polarised": "at θ = 77° from z and φ = 135° from x", "field": "at θ = 76° from z and φ = 161° from x", "refractive_index": 1.901, "r_pm_per_V": 3.16, "electrons_part_pm_per_V": 1.63, "ions_part_pm_per_V": 1.53, "clamped_permittivity_along_the_field": 6.32, "vibrations_that_give_most": [{"frequency_cm-1": 72, "part_pm_per_V": 1.55, "kinetic_energy": "84% on S"}]}, "r_pm_per_V": {"r61": -2.67, "r32": 2.19, "r41": 1.84, "r43": 1.37, "r12": -1.29, "r22": -0.79, "r52": 0.74, "r63": 0.32}, "electrons_parts_pm_per_V": {"r61": -1.2, "r32": 1.3, "r41": 0.91, "r43": 1.36, "r12": -1.16, "r22": -0.28}, "ions_parts_pm_per_V": {"r61": -1.46, "r32": 0.89, "r41": 0.93, "r43": 0.01, "r12": -0.14, "r22": -0.51}, "refractive_indices_for_light_polarised": {"at θ = 30° from z and φ = 180° from x": 1.858, "along b": 1.886, "at θ = 60° from z and φ = 0° from x": 1.995}}, "ground_state": {"method": "r²SCAN", "program": "dft", "energy_above_hull_meV_per_atom": 77, "magnetic_order": "none"}, "notes_on_the_results": {"notes": ["The electrons' response keeps r²SCAN's own gap, which is about 3.7 eV on its k-mesh, though a mesh can miss the band edges. The cell is clamped, as above its acoustic resonances, so the part that a piezoelectric strain adds is left out.", "The product n³r is largest for about the same light and field as r."]}, "run_times": {"this_property": ["r²SCAN DFPT Raman tensors and χ⁽²⁾ with their ground state (6 atoms, 36 k-points, 252-point k-mesh for the density and further k-points of its own for the field's response): 55 s on 16 vCPUs (Intel Xeon).", "r²SCAN DFPT Γ-point phonons, permittivity and Born charges with their ground state (6 atoms, 80 k-points, further k-points of its own for the field's response): 21 s on 16 vCPUs (Intel Xeon).", "Together these used 20 vCPU-minutes."]}}